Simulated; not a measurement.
{"formula": "Ba2MgAu", "space_group": "Amm2", "property": "orbital make-up of the electronic states", "method": {"name": "r²SCAN, with Löwdin's projections of the states", "program": "our DFT code", "known_error": "In our tests on 61 crystals, our DFT code and VASP agreed within 0.05 eV on a centre and 1 point on a share nine times in ten, but another choice of orbitals often changes a share by 10 to 60% of itself, and typically moves a centre by 0.1 eV, or by 0.3 for an early metal's d and 0.7 for a metal's p."}, "notes": ["Our DFT code projects the states on free atoms' orbitals, made orthogonal by Löwdin's method, and our own script averages over energy, so counts and shares are approximate.", "A shell's centre is the mean energy of the middle 80% of its filled states, over all its element's atoms, and its marks are the means around their 10% and 90% points. Its count includes its share of the bonds, so a formally empty shell has one too.", "Energies are from the Fermi level, and states are counted down to −12 eV, or −17 for Ba 5p. A shell may have gaps between its marks, so its centre is a mean and needn't be a level. Weight in a distant band can pull a mark far out, and the centre too.", "Densities of states are of both spins, and are converged to about 5%, except beside narrow peaks and in dips. Those at the Fermi level are averaged over about 0.1 eV, so beside a steep edge they take in its tail.", "The rest of the states lies in shells that aren't named, such as most elements' outer s, or in no orbital, as between the atoms. Most metals' empty p shells aren't projected on, so their neighbours' counts and shares take in part of that weight.", "The empty d shell of Ba is projected on for the shares, and not for the counts.", "The d shell of Ba is wide enough to take in part of the neighbours' states, so its weight at the Fermi level can be too high.", "These states are calculated without spin–orbit coupling, which would split Au 5d and Ba 5p."], "caution": "The crystal's structure or ground state is in some doubt; see the notes after the results.", "structure": {"cell": {"a": 4.835, "b": 5.009, "c": 12.724}, "sites": [["Ba", "2a", 0, 0, 0], ["Ba", "2b", 0.5, 0, 0.2863], ["Mg", "2a", 0, 0, 0.6962], ["Au", "2b", 0.5, 0, 0.5881]], "relaxed_in": "r²SCAN", "starting_structure": "a calculated one from the Alexandria database"}, "values": {"filled_shells": {"Ba 5p": {"electrons_per_atom": 6.0, "centre_eV": -14.49, "lower_mark_eV": -14.7, "upper_mark_eV": -14.3}, "Au 5d": {"electrons_per_atom": 9.9, "centre_eV": -4.56, "lower_mark_eV": -4.8, "upper_mark_eV": -4.4}}, "states_at_the_fermi_level_per_eV_per_atom": 0.75, "mean_states_per_eV_per_atom_in_ranges_from_the_fermi_level": {"−1.5 to 0 eV": 0.5, "−0.3 to 0 eV": 0.79, "0 to 0.3 eV": 0.66, "0 to 1.5 eV": 1.25}, "shares_at_the_fermi_level_percent": {"Ba 5d": 66, "Au 5d": 1, "the rest": 33}, "states_at_the_fermi_level_per_eV_per_atom_of_its_element": {"Ba 5d": 0.99, "Au 5d": 0.037}}, "ground_state": {"method": "r²SCAN", "program": "our DFT code", "energy_above_hull_meV_per_atom": 68, "magnetic_order": "none"}, "notes_on_the_results": {"notes": ["Within 1.5 eV of the Fermi level the density of states, per eV and atom and averaged over about 0.1 eV, is highest (2.02) at +0.80 eV. It stays above half of that from +0.28 to +1.08 eV. Within 1.5 eV of the Fermi level it is lowest (0.039) at the lower end of that range.", "The remaining notes are on the crystal's structure and ground state.", "Another structure of this formula, one from Alexandria in space group R3m, lies 25 meV per atom below the crystal."]}, "run_times": {"this_property": ["Our DFT code, r²SCAN single point with density of states, 2 runs (4 atoms, 8×8×8 k-mesh, 14×14×14 k-mesh for the density of states): 19 to 37 s each on 16 vCPUs.", "Of these, the runs added for the analysis of the shells (methods run: r²SCAN) used 9.9 vCPU-minutes.", "Of these, the runs added for the analysis of the Fermi level (methods run: r²SCAN) used 5.1 vCPU-minutes.", "A calculation may also rest on runs that weren't added for it."]}}